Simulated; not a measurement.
{"formula": "NaSn5", "space_group": "P-42_1m", "property": "relaxed structure and formation energy", "method": {"name": "r²SCAN", "program": "dft", "known_error": "On alloys and other crystals with few anions or none in our tests, it missed measured formation enthalpies by 0.05 eV per atom and volumes by 1.5% on average. Its competing phases and elements may have used one too. Put on one zero, their energies agreed within 0.13 meV per atom in nine of ten, but about one magnetic run in fifty ended in another state."}, "notes": ["A learned potential took the relaxation's first steps, and DFT finished it. No distortion of lower symmetry was looked for, except any that an order of spins or orbitals brings, so the crystal may be unstable against one.", "The values with spin–orbit coupling rest on a further run, with no atom moved. All the others leave it out.", "The hull is built from a list of measured and predicted phases of these elements, in the same method. Most of those were relaxed by a learned potential and then loosely by DFT, which in a few left the potential's cell as it was.", "The states at the Fermi level are averaged over about 0.1 eV.", "A label such as Sn1 counts that element's sites, in the structure's order.", "The formation energy is relative to bcc Na and grey Sn.", "Our list of phases has no other structure of this formula, so none was compared.", "r²SCAN puts grey tin, the reference for Sn, about 0.1 eV per atom too far below white tin, the metal (against the real difference in Mehl et al., arXiv:2010.07168). So a metal's formation energy can be about 0.1 eV too high for each Sn atom, as our fit to measured intermetallics also finds, with a wide scatter. That changes its energy above the hull only where elemental Sn is a competing phase."], "values": {"formation_energy_eV_per_atom": -0.073, "energy_above_hull_meV_per_atom": 26, "cohesive_energy_eV_per_atom": 2.97, "band_gap_eV": 0.0, "states_at_fermi_level_per_eV_per_atom": 0.16, "unenhanced_sommerfeld_coefficient_mJ_per_K2_per_mol_of_atoms": 0.38, "density_g_per_cm3": 5.68, "volume_Å3_per_atom": 30.05, "magnetic_order": "none", "formation_energy_with_spin_orbit_eV_per_atom": -0.072, "band_gap_with_spin_orbit_eV": 0.0, "states_at_fermi_level_with_spin_orbit_per_eV_per_atom": 0.16, "dimensions_of_bonding": 3, "is_polar": false, "nearest_neighbours_Å": {"Sn–Sn": 2.82, "Na–Sn": 3.09}, "neighbours": {"Na": "12 Sn at 3.09 to 3.81 Å", "Sn1": "4 Sn at 2.88 Å and 4 Na at 3.71 Å", "Sn2": "4 Sn (1 at 2.82, 2 at 2.88 and 1 at 2.91 Å) and 2 Na at 3.09 and 3.81 Å", "Sn3": "5 Sn (1 at 2.91 and 4 at 3.17 Å) and 2 Na at 3.39 and 3.41 Å"}, "lowest_mixture_of_other_formulas": [{"formula": "Sn", "share_of_atoms": 0.548}, {"formula": "Na7Sn12", "space_group": "P-1", "share_of_atoms": 0.452, "formation_energy_eV_per_atom": -0.22, "structure_is_from": "the Materials Project"}], "energy_above_that_mixture_meV_per_atom": 26}, "structure": {"cell": {"a": 6.341, "c": 8.968}, "sites": [["Na", "2c", 0, 0.5, 0.2152], ["Sn", "2a", 0, 0, 0], ["Sn", "4e", 0.1574, 0.6574, 0.8207], ["Sn", "4e", 0.243, 0.743, 0.5077]], "relaxed_in": "r²SCAN", "before_relaxation": {"source": "a calculated one from the Materials Project", "space_group": "P-42_1m", "cell": {"a": 6.352, "c": 8.911}, "sites": [["Na", "2c", 0, 0.5, 0.2106], ["Sn", "2a", 0, 0, 0], ["Sn", "4e", 0.1574, 0.6574, 0.819], ["Sn", "4e", 0.2448, 0.7448, 0.5046]]}}, "notes_on_the_results": {"notes": ["The relaxed crystal is itself among the listed phases, one from the Materials Project, and the Materials Project or the COD lists a sample in its space group.", "No moments survive from a start with parallel spins."]}, "run_times": {"relaxation_and_ground_state": ["r²SCAN single point, 4 runs (12 atoms): from 12 s (36 k-points, spin-polarised) to 30 s (256 k-points) on 4 vCPUs, summing to 71 s.", "r²SCAN relaxation (12 atoms, 108 k-points, 5 steps): 30 s on 4 vCPUs (Intel Xeon 6975P-C).", "r²SCAN relaxation (12 atoms, 256 k-points, 5 steps): 44 s on 16 vCPUs (AMD EPYC).", "r²SCAN single point with band energies (12 atoms, 108 k-points, bands at 72 k-points): 43 s on 4 vCPUs (Intel Xeon 6975P-C).", "r²SCAN single point with density of states (12 atoms, 64 k-points, 512-point k-mesh for the density of states): 25 s on 4 vCPUs (Intel Xeon 6975P-C).", "r²SCAN+SOC single point with density of states (12 atoms, 64 k-points, 512-point k-mesh for the density of states): 4 s on one H100 GPU.", "Together these used 23 vCPU-minutes and 4 s of an H100."]}}